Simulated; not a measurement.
{"formula": "CsRb2Ge2Br7", "space_group": "C2/m", "property": "Bader charges", "method": {"name": "r²SCAN+rVV10, with Bader's analysis of the density", "program": "our DFT code", "known_error": "In our tests on over 100 crystals, our DFT code's and VASP's mean charges of an element differed by 0.01 e in the median, and by about 0.3 e at most, in perchlorates, where our DFT code's match a calculation with all the electrons."}, "notes": ["Sites are numbered by element in the order of the structure's list, and are given only where an element's atoms differ by 0.05 e or more.", "A Bader charge is not an oxidation state: in a salt it's usually smaller, and in an alloy it also counts how the atoms share the space.", "Our own script averages the atoms' charges, and gives any maximum of the density on a bond between two like atoms of a non-metal or metalloid to those atoms.", "The remaining notes are on the crystal's structure and ground state.", "The gap of a halide in r²SCAN+rVV10 is typically 25 to 35% too narrow, by our tests."], "values": {"mean_charges_e": {"Cs": 0.87, "Rb": 0.87, "Ge": 0.99, "Br": -0.65}, "charges_of_unlike_sites_e": {"Br1": -0.66, "Br2": -0.71, "Br3": -0.62}, "mean_basin_volumes_Å3": {"Cs": 39.1, "Rb": 30.5, "Ge": 16.9, "Br": 39.4}}, "structure": {"cell": {"a": 7.79, "b": 7.73, "c": 14.481, "beta": 105.14}, "sites": [["Cs", "2a", 0, 0, 0], ["Rb", "4i", 0.1745, 0, 0.3609], ["Ge", "4i", 0.3883, 0, 0.7967], ["Br", "2b", 0, 0.5, 0], ["Br", "4i", 0.2995, 0, 0.6021], ["Br", "8j", 0.1625, 0.2448, 0.8022]], "relaxed_in": "r²SCAN+rVV10", "starting_structure": "a calculated one from the Alexandria database"}, "ground_state": {"method": "r²SCAN+rVV10", "program": "our DFT code", "energy_above_hull_meV_per_atom": 15, "magnetic_order": "none"}, "notes_on_the_results": {"notes": ["The basins leave out 3% of the cell, where the density is under 0.001 electrons per bohr³."]}, "run_times": {"this_property": ["Our DFT code, r²SCAN+rVV10 single point with Bader charges (12 atoms, 98 k-points): 12 s on 16 vCPUs (Intel Xeon)."]}}